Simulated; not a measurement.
{"formula": "InAlO3", "space_group": "P6_3/mmc", "property": "elastic stiffness", "method": {"name": "r²SCAN, from the stresses under strains of about 1% with the atoms relaxed, at 0 K", "program": "dft", "known_error": "In our tests of r²SCAN on semiconductors and insulators without moments, the bulk modulus was typically 6% from the measured one (167 crystals), and the shear modulus 4%, mostly too high (57)."}, "notes": ["The constants are the independent ones, in Voigt's notation, with x along a and y in the plane of a and b.", "The first three moduli are a polycrystal's, as Hill's means of Reuss's and Voigt's bounds, and they give the sound speeds and the Debye temperature. The hydrostatic bulk modulus is a single crystal's, in the limit of zero pressure. The minimum conductivity is Cahill's estimate of what vibrations alone would carry in the same solid fully disordered, at high temperature, and isn't the crystal's.", "An elastically stable crystal can still have unstable vibrations.", "The remaining notes are on the crystal's structure and ground state.", "The gap in r²SCAN is typically 20 to 30% too narrow, by our tests."], "caution": "The crystal's structure or ground state is in some doubt; see the notes after the results.", "values": {"bulk_modulus_GPa": 208, "shear_modulus_GPa": 98.8, "young_modulus_GPa": 256, "poisson_ratio": 0.29, "elastically_stable": true, "elastic_constants_GPa": {"C11": 317, "C12": 158, "C13": 146, "C33": 335, "C44": 126}, "density_g_per_cm3": 5.8, "hydrostatic_bulk_modulus_GPa": 208, "bulk_modulus_bounds_GPa": [208, 208], "shear_modulus_bounds_GPa": [96.6, 101], "universal_anisotropy_index": 0.22, "bulk_over_shear_modulus": 2.1, "young_moduli_along_x_y_z_GPa": [218, 218, 245], "linear_compressibilities_along_x_y_z_per_TPa": [1.62, 1.62, 1.58], "longitudinal_sound_speed_km_per_s": 7.65, "transverse_sound_speed_km_per_s": 4.13, "mean_sound_speed_km_per_s": 4.61, "debye_temperature_K": 619, "minimum_lattice_thermal_conductivity_W_per_m_K": 1.8}, "structure": {"cell": {"a": 3.251, "c": 11.871}, "sites": [["In", "2a", 0, 0, 0], ["Al", "2c", "1/3", "2/3", 0.25], ["O", "2b", 0, 0, 0.25], ["O", "4f", "1/3", "2/3", 0.0917]], "relaxed_in": "r²SCAN", "starting_structure": "a calculated one from the Materials Project"}, "ground_state": {"method": "r²SCAN", "program": "dft", "energy_above_hull_meV_per_atom": 32, "magnetic_order": "none"}, "notes_on_the_results": {"notes": ["The remaining notes are on the crystal's structure and ground state.", "Learned potentials relaxed some other structures of this formula and put them higher, and DFT didn't calculate them, so one may still be lower."]}, "run_times": {"this_property": ["r²SCAN relaxation in a fixed cell for the elastic constants, 4 runs (10 atoms, 243 k-points): from 6 s (3 steps) to 19 s (4 steps) on 4 vCPUs, summing to 47 s."]}}